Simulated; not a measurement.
{"formula": "Sc3Ga4", "space_group": "Immm", "property": "magnetic moments under pressure", "method": {"name": "r²SCAN, from cells of slightly less and more volume with the shape and atoms relaxed, at 0 K", "program": "dft", "known_error": "In our tests of r²SCAN on three strongly magnetic metals, the net moment's fall with pressure was within 12% of the measured one in two of them, but three times too small in YFe₂, and in 29 crystals whose d ln m/d ln V was 1 or more, another meta-GGA found no magnetic order in half, and typically differed by a factor of two in the rest."}, "notes": ["The remaining notes are on the crystal's structure and ground state.", "r²SCAN can give a metal moments that are too large, or that the real one lacks, and can choose the wrong order."], "caution": "The crystal's structure or ground state is in some doubt; see the notes after the results.", "structure": {"cell": {"a": 3.479, "b": 4.139, "c": 18.136}, "sites": [["Sc", "2a", 0, 0, 0], ["Sc", "4j", 0.5, 0, 0.3056], ["Ga", "4i", 0, 0, 0.4328], ["Ga", "4j", 0.5, 0, 0.1461]], "relaxed_in": "r²SCAN", "starting_structure": "a calculated one from the Alexandria database"}, "values": {"log_moment_slope_with_log_volume": -0.84, "hydrostatic_bulk_modulus_GPa": 79.4}, "ground_state": {"method": "r²SCAN", "program": "dft", "energy_above_hull_meV_per_atom": 28, "magnetic_order": "antiferromagnetic", "kind_of_order_is_decided_in_this_method": false}, "notes_on_the_results": {"notes": ["With 2% less and more volume (steps of 0.02 in ln V), and the shape and atoms relaxed, in the same magnetic order, the pressure changes by +1.67 and −1.50 GPa, which is a bulk modulus of 79.4 GPa. Each 1% of volume changes a by 0.66%, b by 0.15% and c by 0.19%.", "The integral of the spin density's size, which is 0.14 μB per atom, changes by +1.77% when squeezed and by −1.60% when stretched, so d ln m/d ln V is −0.84.", "The remaining notes are on the crystal's structure and ground state.", "The magnetic order is undecided, since the lowest states are too close to rank with confidence."]}, "run_times": {"this_property": ["r²SCAN relaxation in a fixed cell, 8 runs (14 atoms, 320 k-points, spin-polarised): from 28 s (1 step) to 1.7 min (3 steps) on 16 vCPUs, summing to 9.2 min."]}}